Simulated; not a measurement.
{"series": "XPS shifts: pairs of H in oxygen vacancies in amorphous Ga–Zn oxides", "what_changes": "Zn's share of the cations, and the rate of cooling where the members' names differ in it", "about": "These values are gathered from the members' own records, and the series may have further members that aren't given here. A pair of members is compared in the methods that have both. The methods disagree on it if two put it in opposite orders, each by more than any stated margin, and it's otherwise too close to tell if one is within that margin. Signs are counted likewise. A percentage is null where the mean size is within the margin. Agreement between methods doesn't show that they're right.", "quantities": [{"quantity": "the mean over a film of the Ga 2p shift of the nearest metal to an H on metal at charge +2, with the hole, in eV", "methods_and_checks": ["Plane-wave PAW DFT in VASP 6.6.1, with the potentials In_d, Ga_d_GW, Zn, O and H, at 450 eV, in a periodic amorphous cell of about 72 metal atoms, made self-consistent at the one k-point (¼, ¼, ¼). Each run begins with a rough one in PBEsol, which in a charged cell gives a BRMIX warning, as it starts from neutral atoms. Every run is a single point at a structure that r²SCAN relaxed in our DFT code, in a cell that a learned potential had quenched. A defect's structure is a minimum from a search about one site. It needn't be the lowest there, nor its charge the stable one. The cell has one defect for about 100 O, and a uniform background cancels any charge. Its O are matched to the perfect film's by the least movement, which also names any vacant site, and a distance from the defect is from the nearest of that site and its H. r²SCAN and LAK are meta-GGAs, and HSE06 is a screened hybrid. A shift is a core electron's binding energy, as XPS sees it, less its element's mean in the perfect cell. An initial-state shift has no hole, and is that of the depth of r²SCAN's 1s level, for the metals too. A shift with the hole comes from the cost in total energy of taking an electron from one atom's O 1s, In 3d, Ga 2p or Zn 2p shell and out of the cell, while the valence electrons relax, without spin, and the atoms and the other core electrons are held. That cost less the 1s level's depth is set against its mean over eight O, or two atoms of that metal, drawn at random from the perfect cell, and the difference is added to the initial-state shift. A defect's cell is aligned with the perfect one on the levels of the half of the atoms that lie furthest from the defect. The atoms described are any hydroxyl's O, the nearest metal to any H on metal and, where electrons are trapped, the nearby metal or pair of metals whose spheres gain most s electrons in r²SCAN. Beside an H, those must also match the metals that hold the electrons in our DFT code. If that leaves no O or no metal, the most changed one is added, which is that within 4 Å whose 1s level the defect moves most, up or down. In, Ga and Zn count as bonded to O within 2.65, 2.35 and 2.5 Å, and to H within 2.45, 2.2 and 2.25, and H to O within 1.3. An initial-state shift can have the wrong sign beside a defect: in our first 450 or so defects, r²SCAN's hole added 0.4 to 1.0 eV at a hydroxyl, and took 0.3 to 1.0 eV from a metal with trapped electrons, 0.2 ± 0.1 from a hydride's metal and 0.1 ± 0.2 from an O beside a vacancy. Beside a charged defect that was alone, with no free carriers, the shifts would be roughly 0.2 eV higher for each positive charge and lower for each negative one, which can be 100% of them, and that isn't added. The few drawn atoms leave the zero of the shifts with a hole unsure by about 0.04 eV, or 8% of a shift of 0.5 eV. In five defects' cells, a cutoff of 600 eV or four k-points moved r²SCAN's shifts by at most 0.01 eV, or 2% of their mean size. Between gases, such shifts were within about 5% of those of PySCF with all electrons, though each metal had only two or three gases. No larger cell was tried, and no second code has repeated a film. Against hydroxyls' measured O 1s shifts in eight crystalline hydroxides and oxyhydroxides, r²SCAN's were 14% (0.16 eV) off on average, mostly too small, which passes our bar of 25%. LAK's and HSE06's were 12% off. In amorphous InGaZnO₄, ZnGa₂O₄ and ZnAl₂O₄, seven separations of O 1s from a metal's line, less the same in that metal's own oxide, were 92% (0.23 eV) off in r²SCAN, which misses that bar, though the sources themselves scatter by 0.1 to 0.3 eV. The shifts of metal–metal bonds in GaSe and InSe had the right sign and were 33% too small, but are too few for a test. No shift at a vacancy or a hydride was checked. Sites with no such form, which can be most of them, give no value. Two sites that lead to one form count once, and a quantity is over those that have it in all its methods. The methods share their atoms, so they can agree on a difference that is only the sample's scatter."], "members": [{"member": "In:Ga:Zn = 0:1:0, cooled at 10 K/ps", "note": "Over 8 values, with a standard error of about 0.12.", "r²SCAN": 0.33, "LAK": 0.33, "HSE06": 0.33}, {"member": "In:Ga:Zn = 0:5:1, cooled at 10 K/ps", "note": "Over 8 values, with a standard error of about 0.09.", "r²SCAN": 0.34, "LAK": 0.32, "HSE06": 0.35}, {"member": "In:Ga:Zn = 0:2:1, cooled at 10 K/ps", "note": "Over 7 values, with a standard error of about 0.12. In 4, the form leaves a lasting rearrangement of the film.", "r²SCAN": 0.27, "LAK": 0.3, "HSE06": 0.28}, {"member": "In:Ga:Zn = 0:1:1, cooled at 10 K/ps", "note": "Over 7 values, with a standard error of about 0.08. In 2, the form leaves a lasting rearrangement of the film.", "r²SCAN": 0.42, "LAK": 0.43, "HSE06": 0.44}, {"member": "In:Ga:Zn = 0:1:2, cooled at 30 K/ps", "note": "Over 4 values, with a standard error of about 0.24.", "r²SCAN": 0.41, "LAK": 0.44, "HSE06": 0.44}, {"member": "In:Ga:Zn = 0:1:5, cooled at 30 K/ps", "note": "Over 4 values, with a standard error of about 0.07. In 1, the form leaves a lasting rearrangement of the film.", "r²SCAN": 0.3, "LAK": 0.3, "HSE06": 0.32}], "agreement": {"margin": 0.33, "all methods": {"on_each_member's_sign": {"agree": 2, "disagree": 0, "too_close_to_tell": 4}, "on_each_pair's_order": {"agree": 0, "disagree": 0, "too_close_to_tell": 15}}, "LAK against r²SCAN": {"on_each_member's_sign": {"agree": 2, "disagree": 0, "too_close_to_tell": 4}, "on_each_pair's_order": {"agree": 0, "disagree": 0, "too_close_to_tell": 15}, "mean_difference": 0.00833, "mean_absolute_difference_as_percent_of_the_mean_size": 4.3, "mean_absolute_difference_in_changes_between_members_as_percent_of_their_mean_size": null}, "HSE06 against r²SCAN": {"on_each_member's_sign": {"agree": 3, "disagree": 0, "too_close_to_tell": 3}, "on_each_pair's_order": {"agree": 0, "disagree": 0, "too_close_to_tell": 15}, "mean_difference": 0.015, "mean_absolute_difference_as_percent_of_the_mean_size": 4.3, "mean_absolute_difference_in_changes_between_members_as_percent_of_their_mean_size": null}}}, {"quantity": "the mean over a film of the Ga 2p shift of the nearest metal to an H on metal at charge 0, with the hole, in eV", "methods_and_checks": ["Plane-wave PAW DFT in VASP 6.6.1, with the potentials In_d, Ga_d_GW, Zn, O and H, at 450 eV, in a periodic amorphous cell of about 72 metal atoms, made self-consistent at the one k-point (¼, ¼, ¼). Each run begins with a rough one in PBEsol, which in a charged cell gives a BRMIX warning, as it starts from neutral atoms. Every run is a single point at a structure that r²SCAN relaxed in our DFT code, in a cell that a learned potential had quenched. A defect's structure is a minimum from a search about one site. It needn't be the lowest there, nor its charge the stable one. The cell has one defect for about 100 O, and a uniform background cancels any charge. Its O are matched to the perfect film's by the least movement, which also names any vacant site, and a distance from the defect is from the nearest of that site and its H. r²SCAN and LAK are meta-GGAs, and HSE06 is a screened hybrid. A shift is a core electron's binding energy, as XPS sees it, less its element's mean in the perfect cell. An initial-state shift has no hole, and is that of the depth of r²SCAN's 1s level, for the metals too. A shift with the hole comes from the cost in total energy of taking an electron from one atom's O 1s, In 3d, Ga 2p or Zn 2p shell and out of the cell, while the valence electrons relax, without spin, and the atoms and the other core electrons are held. That cost less the 1s level's depth is set against its mean over eight O, or two atoms of that metal, drawn at random from the perfect cell, and the difference is added to the initial-state shift. A defect's cell is aligned with the perfect one on the levels of the half of the atoms that lie furthest from the defect. The atoms described are any hydroxyl's O, the nearest metal to any H on metal and, where electrons are trapped, the nearby metal or pair of metals whose spheres gain most s electrons in r²SCAN. Beside an H, those must also match the metals that hold the electrons in our DFT code. If that leaves no O or no metal, the most changed one is added, which is that within 4 Å whose 1s level the defect moves most, up or down. In, Ga and Zn count as bonded to O within 2.65, 2.35 and 2.5 Å, and to H within 2.45, 2.2 and 2.25, and H to O within 1.3. An initial-state shift can have the wrong sign beside a defect: in our first 450 or so defects, r²SCAN's hole added 0.4 to 1.0 eV at a hydroxyl, and took 0.3 to 1.0 eV from a metal with trapped electrons, 0.2 ± 0.1 from a hydride's metal and 0.1 ± 0.2 from an O beside a vacancy. Beside a charged defect that was alone, with no free carriers, the shifts would be roughly 0.2 eV higher for each positive charge and lower for each negative one, which can be 100% of them, and that isn't added. The few drawn atoms leave the zero of the shifts with a hole unsure by about 0.04 eV, or 8% of a shift of 0.5 eV. In five defects' cells, a cutoff of 600 eV or four k-points moved r²SCAN's shifts by at most 0.01 eV, or 2% of their mean size. Between gases, such shifts were within about 5% of those of PySCF with all electrons, though each metal had only two or three gases. No larger cell was tried, and no second code has repeated a film. Against hydroxyls' measured O 1s shifts in eight crystalline hydroxides and oxyhydroxides, r²SCAN's were 14% (0.16 eV) off on average, mostly too small, which passes our bar of 25%. LAK's and HSE06's were 12% off. In amorphous InGaZnO₄, ZnGa₂O₄ and ZnAl₂O₄, seven separations of O 1s from a metal's line, less the same in that metal's own oxide, were 92% (0.23 eV) off in r²SCAN, which misses that bar, though the sources themselves scatter by 0.1 to 0.3 eV. The shifts of metal–metal bonds in GaSe and InSe had the right sign and were 33% too small, but are too few for a test. No shift at a vacancy or a hydride was checked. Sites with no such form, which can be most of them, give no value. Two sites that lead to one form count once, and a quantity is over those that have it in all its methods. The methods share their atoms, so they can agree on a difference that is only the sample's scatter."], "members": [{"member": "In:Ga:Zn = 0:1:0, cooled at 10 K/ps", "note": "Over 16 values, with a standard error of about 0.10.", "r²SCAN": -0.07, "LAK": -0.07, "HSE06": -0.08}, {"member": "In:Ga:Zn = 0:5:1, cooled at 10 K/ps", "note": "Over 16 values, with a standard error of about 0.06. In 2, the form leaves a lasting rearrangement of the film.", "r²SCAN": -0.11, "LAK": -0.11, "HSE06": -0.11}, {"member": "In:Ga:Zn = 0:2:1, cooled at 10 K/ps", "note": "Over 15 values, with a standard error of about 0.09.", "r²SCAN": -0.09, "LAK": -0.08, "HSE06": -0.11}, {"member": "In:Ga:Zn = 0:1:1, cooled at 10 K/ps", "note": "Over 9 values, with a standard error of about 0.12. In 4, the form leaves a lasting rearrangement of the film.", "r²SCAN": -0.01, "LAK": 0.0, "HSE06": -0.02}, {"member": "In:Ga:Zn = 0:1:2, cooled at 30 K/ps", "note": "Over 7 values, with a standard error of about 0.10. In 3, the form leaves a lasting rearrangement of the film.", "r²SCAN": 0.03, "LAK": 0.05, "HSE06": 0.04}, {"member": "In:Ga:Zn = 0:1:5, cooled at 30 K/ps", "note": "Over 6 values, with a standard error of about 0.09. In 4, the form leaves a lasting rearrangement of the film. In 1, the form lies over another that a wider search found at its site.", "r²SCAN": 0.07, "LAK": 0.07, "HSE06": 0.08}], "agreement": {"margin": 0.17, "all methods": {"on_each_member's_sign": {"agree": 0, "disagree": 0, "too_close_to_tell": 6}, "on_each_pair's_order": {"agree": 1, "disagree": 0, "too_close_to_tell": 14}}, "LAK against r²SCAN": {"on_each_member's_sign": {"agree": 0, "disagree": 0, "too_close_to_tell": 6}, "on_each_pair's_order": {"agree": 1, "disagree": 0, "too_close_to_tell": 14}, "mean_difference": 0.00667, "mean_absolute_difference_as_percent_of_the_mean_size": null, "mean_absolute_difference_in_changes_between_members_as_percent_of_their_mean_size": null}, "HSE06 against r²SCAN": {"on_each_member's_sign": {"agree": 0, "disagree": 0, "too_close_to_tell": 6}, "on_each_pair's_order": {"agree": 1, "disagree": 0, "too_close_to_tell": 14}, "mean_difference": -0.00333, "mean_absolute_difference_as_percent_of_the_mean_size": null, "mean_absolute_difference_in_changes_between_members_as_percent_of_their_mean_size": null}}}, {"quantity": "the mean over a film of the O 1s shift of a hydroxyl's O at charge +2, with the hole, in eV", "methods_and_checks": ["Plane-wave PAW DFT in VASP 6.6.1, with the potentials In_d, Ga_d_GW, Zn, O and H, at 450 eV, in a periodic amorphous cell of about 72 metal atoms, made self-consistent at the one k-point (¼, ¼, ¼). Each run begins with a rough one in PBEsol, which in a charged cell gives a BRMIX warning, as it starts from neutral atoms. Every run is a single point at a structure that r²SCAN relaxed in our DFT code, in a cell that a learned potential had quenched. A defect's structure is a minimum from a search about one site. It needn't be the lowest there, nor its charge the stable one. The cell has one defect for about 100 O, and a uniform background cancels any charge. Its O are matched to the perfect film's by the least movement, which also names any vacant site, and a distance from the defect is from the nearest of that site and its H. r²SCAN and LAK are meta-GGAs, and HSE06 is a screened hybrid. A shift is a core electron's binding energy, as XPS sees it, less its element's mean in the perfect cell. An initial-state shift has no hole, and is that of the depth of r²SCAN's 1s level, for the metals too. A shift with the hole comes from the cost in total energy of taking an electron from one atom's O 1s, In 3d, Ga 2p or Zn 2p shell and out of the cell, while the valence electrons relax, without spin, and the atoms and the other core electrons are held. That cost less the 1s level's depth is set against its mean over eight O, or two atoms of that metal, drawn at random from the perfect cell, and the difference is added to the initial-state shift. A defect's cell is aligned with the perfect one on the levels of the half of the atoms that lie furthest from the defect. The atoms described are any hydroxyl's O, the nearest metal to any H on metal and, where electrons are trapped, the nearby metal or pair of metals whose spheres gain most s electrons in r²SCAN. Beside an H, those must also match the metals that hold the electrons in our DFT code. If that leaves no O or no metal, the most changed one is added, which is that within 4 Å whose 1s level the defect moves most, up or down. In, Ga and Zn count as bonded to O within 2.65, 2.35 and 2.5 Å, and to H within 2.45, 2.2 and 2.25, and H to O within 1.3. An initial-state shift can have the wrong sign beside a defect: in our first 450 or so defects, r²SCAN's hole added 0.4 to 1.0 eV at a hydroxyl, and took 0.3 to 1.0 eV from a metal with trapped electrons, 0.2 ± 0.1 from a hydride's metal and 0.1 ± 0.2 from an O beside a vacancy. Beside a charged defect that was alone, with no free carriers, the shifts would be roughly 0.2 eV higher for each positive charge and lower for each negative one, which can be 100% of them, and that isn't added. The few drawn atoms leave the zero of the shifts with a hole unsure by about 0.04 eV, or 8% of a shift of 0.5 eV. In five defects' cells, a cutoff of 600 eV or four k-points moved r²SCAN's shifts by at most 0.01 eV, or 2% of their mean size. Between gases, such shifts were within about 5% of those of PySCF with all electrons, though each metal had only two or three gases. No larger cell was tried, and no second code has repeated a film. Against hydroxyls' measured O 1s shifts in eight crystalline hydroxides and oxyhydroxides, r²SCAN's were 14% (0.16 eV) off on average, mostly too small, which passes our bar of 25%. LAK's and HSE06's were 12% off. In amorphous InGaZnO₄, ZnGa₂O₄ and ZnAl₂O₄, seven separations of O 1s from a metal's line, less the same in that metal's own oxide, were 92% (0.23 eV) off in r²SCAN, which misses that bar, though the sources themselves scatter by 0.1 to 0.3 eV. The shifts of metal–metal bonds in GaSe and InSe had the right sign and were 33% too small, but are too few for a test. No shift at a vacancy or a hydride was checked. Sites with no such form, which can be most of them, give no value. Two sites that lead to one form count once, and a quantity is over those that have it in all its methods. The methods share their atoms, so they can agree on a difference that is only the sample's scatter."], "members": [{"member": "In:Ga:Zn = 0:1:0, cooled at 10 K/ps", "note": "Over 8 values, with a standard error of about 0.16.", "r²SCAN": 1.4, "LAK": 1.51, "HSE06": 1.42}, {"member": "In:Ga:Zn = 0:5:1, cooled at 10 K/ps", "note": "Over 8 values, with a standard error of about 0.17.", "r²SCAN": 1.49, "LAK": 1.6, "HSE06": 1.51}, {"member": "In:Ga:Zn = 0:2:1, cooled at 10 K/ps", "note": "Over 8 values, with a standard error of about 0.17. In 4, the form leaves a lasting rearrangement of the film.", "r²SCAN": 1.78, "LAK": 1.9, "HSE06": 1.82}, {"member": "In:Ga:Zn = 0:1:1, cooled at 10 K/ps", "note": "Over 8 values, with a standard error of about 0.10. In 2, the form leaves a lasting rearrangement of the film.", "r²SCAN": 1.54, "LAK": 1.66, "HSE06": 1.57}, {"member": "In:Ga:Zn = 0:1:2, cooled at 30 K/ps", "note": "Over 7 values, with a standard error of about 0.21. In 1, the form leaves a lasting rearrangement of the film.", "r²SCAN": 1.56, "LAK": 1.69, "HSE06": 1.6}, {"member": "In:Ga:Zn = 0:1:5, cooled at 30 K/ps", "note": "Over 7 values, with a standard error of about 0.14. In 1, the form leaves a lasting rearrangement of the film.", "r²SCAN": 1.66, "LAK": 1.8, "HSE06": 1.69}], "agreement": {"margin": 0.3, "all methods": {"on_each_member's_sign": {"agree": 6, "disagree": 0}, "on_each_pair's_order": {"agree": 1, "disagree": 0, "too_close_to_tell": 14}}, "LAK against r²SCAN": {"on_each_member's_sign": {"agree": 6, "disagree": 0}, "on_each_pair's_order": {"agree": 1, "disagree": 0, "too_close_to_tell": 14}, "mean_difference": 0.122, "mean_absolute_difference_as_percent_of_the_mean_size": 7.7, "mean_absolute_difference_in_changes_between_members_as_percent_of_their_mean_size": null}, "HSE06 against r²SCAN": {"on_each_member's_sign": {"agree": 6, "disagree": 0}, "on_each_pair's_order": {"agree": 1, "disagree": 0, "too_close_to_tell": 14}, "mean_difference": 0.03, "mean_absolute_difference_as_percent_of_the_mean_size": 1.9, "mean_absolute_difference_in_changes_between_members_as_percent_of_their_mean_size": null}}}, {"quantity": "the mean over a film of the O 1s shift of the most changed O within 4 Å at charge 0, with the hole, in eV", "methods_and_checks": ["Plane-wave PAW DFT in VASP 6.6.1, with the potentials In_d, Ga_d_GW, Zn, O and H, at 450 eV, in a periodic amorphous cell of about 72 metal atoms, made self-consistent at the one k-point (¼, ¼, ¼). Each run begins with a rough one in PBEsol, which in a charged cell gives a BRMIX warning, as it starts from neutral atoms. Every run is a single point at a structure that r²SCAN relaxed in our DFT code, in a cell that a learned potential had quenched. A defect's structure is a minimum from a search about one site. It needn't be the lowest there, nor its charge the stable one. The cell has one defect for about 100 O, and a uniform background cancels any charge. Its O are matched to the perfect film's by the least movement, which also names any vacant site, and a distance from the defect is from the nearest of that site and its H. r²SCAN and LAK are meta-GGAs, and HSE06 is a screened hybrid. A shift is a core electron's binding energy, as XPS sees it, less its element's mean in the perfect cell. An initial-state shift has no hole, and is that of the depth of r²SCAN's 1s level, for the metals too. A shift with the hole comes from the cost in total energy of taking an electron from one atom's O 1s, In 3d, Ga 2p or Zn 2p shell and out of the cell, while the valence electrons relax, without spin, and the atoms and the other core electrons are held. That cost less the 1s level's depth is set against its mean over eight O, or two atoms of that metal, drawn at random from the perfect cell, and the difference is added to the initial-state shift. A defect's cell is aligned with the perfect one on the levels of the half of the atoms that lie furthest from the defect. The atoms described are any hydroxyl's O, the nearest metal to any H on metal and, where electrons are trapped, the nearby metal or pair of metals whose spheres gain most s electrons in r²SCAN. Beside an H, those must also match the metals that hold the electrons in our DFT code. If that leaves no O or no metal, the most changed one is added, which is that within 4 Å whose 1s level the defect moves most, up or down. In, Ga and Zn count as bonded to O within 2.65, 2.35 and 2.5 Å, and to H within 2.45, 2.2 and 2.25, and H to O within 1.3. An initial-state shift can have the wrong sign beside a defect: in our first 450 or so defects, r²SCAN's hole added 0.4 to 1.0 eV at a hydroxyl, and took 0.3 to 1.0 eV from a metal with trapped electrons, 0.2 ± 0.1 from a hydride's metal and 0.1 ± 0.2 from an O beside a vacancy. Beside a charged defect that was alone, with no free carriers, the shifts would be roughly 0.2 eV higher for each positive charge and lower for each negative one, which can be 100% of them, and that isn't added. The few drawn atoms leave the zero of the shifts with a hole unsure by about 0.04 eV, or 8% of a shift of 0.5 eV. In five defects' cells, a cutoff of 600 eV or four k-points moved r²SCAN's shifts by at most 0.01 eV, or 2% of their mean size. Between gases, such shifts were within about 5% of those of PySCF with all electrons, though each metal had only two or three gases. No larger cell was tried, and no second code has repeated a film. Against hydroxyls' measured O 1s shifts in eight crystalline hydroxides and oxyhydroxides, r²SCAN's were 14% (0.16 eV) off on average, mostly too small, which passes our bar of 25%. LAK's and HSE06's were 12% off. In amorphous InGaZnO₄, ZnGa₂O₄ and ZnAl₂O₄, seven separations of O 1s from a metal's line, less the same in that metal's own oxide, were 92% (0.23 eV) off in r²SCAN, which misses that bar, though the sources themselves scatter by 0.1 to 0.3 eV. The shifts of metal–metal bonds in GaSe and InSe had the right sign and were 33% too small, but are too few for a test. No shift at a vacancy or a hydride was checked. Sites with no such form, which can be most of them, give no value. Two sites that lead to one form count once, and a quantity is over those that have it in all its methods. The methods share their atoms, so they can agree on a difference that is only the sample's scatter."], "members": [{"member": "In:Ga:Zn = 0:1:0, cooled at 10 K/ps", "note": "Over 8 values, with a standard error of about 0.22.", "r²SCAN": -0.22, "LAK": -0.22, "HSE06": -0.23}, {"member": "In:Ga:Zn = 0:5:1, cooled at 10 K/ps", "note": "Over 8 values, with a standard error of about 0.20. In 1, the form leaves a lasting rearrangement of the film.", "r²SCAN": 0.09, "LAK": 0.09, "HSE06": 0.1}, {"member": "In:Ga:Zn = 0:2:1, cooled at 10 K/ps", "note": "Over 8 values, with a standard error of about 0.11.", "r²SCAN": 0.08, "LAK": 0.08, "HSE06": 0.08}, {"member": "In:Ga:Zn = 0:1:1, cooled at 10 K/ps", "note": "Over 8 values, with a standard error of about 0.19. In 3, the form leaves a lasting rearrangement of the film.", "r²SCAN": 0.05, "LAK": 0.05, "HSE06": 0.05}, {"member": "In:Ga:Zn = 0:1:2, cooled at 30 K/ps", "note": "Over 7 values, with a standard error of about 0.19. In 3, the form leaves a lasting rearrangement of the film.", "r²SCAN": -0.2, "LAK": -0.21, "HSE06": -0.21}, {"member": "In:Ga:Zn = 0:1:5, cooled at 30 K/ps", "note": "Over 8 values, with a standard error of about 0.20. In 5, the form leaves a lasting rearrangement of the film. In 1, the form lies over another that a wider search found at its site.", "r²SCAN": -0.34, "LAK": -0.34, "HSE06": -0.37}], "agreement": {"margin": 0.31, "all methods": {"on_each_member's_sign": {"agree": 1, "disagree": 0, "too_close_to_tell": 5}, "on_each_pair's_order": {"agree": 3, "disagree": 0, "too_close_to_tell": 12}}, "LAK against r²SCAN": {"on_each_member's_sign": {"agree": 1, "disagree": 0, "too_close_to_tell": 5}, "on_each_pair's_order": {"agree": 3, "disagree": 0, "too_close_to_tell": 12}, "mean_difference": -0.00167, "mean_absolute_difference_as_percent_of_the_mean_size": null, "mean_absolute_difference_in_changes_between_members_as_percent_of_their_mean_size": null}, "HSE06 against r²SCAN": {"on_each_member's_sign": {"agree": 1, "disagree": 0, "too_close_to_tell": 5}, "on_each_pair's_order": {"agree": 3, "disagree": 0, "too_close_to_tell": 12}, "mean_difference": -0.00667, "mean_absolute_difference_as_percent_of_the_mean_size": null, "mean_absolute_difference_in_changes_between_members_as_percent_of_their_mean_size": null}}}, {"quantity": "the mean over a film of the change from the perfect film in the mean initial-state shift of the O other than a hydroxyl's within 4 Å of the defect at charge +2, in eV", "methods_and_checks": ["Plane-wave PAW DFT in VASP 6.6.1, with the potentials In_d, Ga_d_GW, Zn, O and H, at 450 eV, in a periodic amorphous cell of about 72 metal atoms, made self-consistent at the one k-point (¼, ¼, ¼). Each run begins with a rough one in PBEsol, which in a charged cell gives a BRMIX warning, as it starts from neutral atoms. Every run is a single point at a structure that r²SCAN relaxed in our DFT code, in a cell that a learned potential had quenched. A defect's structure is a minimum from a search about one site. It needn't be the lowest there, nor its charge the stable one. The cell has one defect for about 100 O, and a uniform background cancels any charge. Its O are matched to the perfect film's by the least movement, which also names any vacant site, and a distance from the defect is from the nearest of that site and its H. r²SCAN and LAK are meta-GGAs, and HSE06 is a screened hybrid. A shift is a core electron's binding energy, as XPS sees it, less its element's mean in the perfect cell. An initial-state shift has no hole, and is that of the depth of r²SCAN's 1s level, for the metals too. A shift with the hole comes from the cost in total energy of taking an electron from one atom's O 1s, In 3d, Ga 2p or Zn 2p shell and out of the cell, while the valence electrons relax, without spin, and the atoms and the other core electrons are held. That cost less the 1s level's depth is set against its mean over eight O, or two atoms of that metal, drawn at random from the perfect cell, and the difference is added to the initial-state shift. A defect's cell is aligned with the perfect one on the levels of the half of the atoms that lie furthest from the defect. The atoms described are any hydroxyl's O, the nearest metal to any H on metal and, where electrons are trapped, the nearby metal or pair of metals whose spheres gain most s electrons in r²SCAN. Beside an H, those must also match the metals that hold the electrons in our DFT code. If that leaves no O or no metal, the most changed one is added, which is that within 4 Å whose 1s level the defect moves most, up or down. In, Ga and Zn count as bonded to O within 2.65, 2.35 and 2.5 Å, and to H within 2.45, 2.2 and 2.25, and H to O within 1.3. An initial-state shift can have the wrong sign beside a defect: in our first 450 or so defects, r²SCAN's hole added 0.4 to 1.0 eV at a hydroxyl, and took 0.3 to 1.0 eV from a metal with trapped electrons, 0.2 ± 0.1 from a hydride's metal and 0.1 ± 0.2 from an O beside a vacancy. Beside a charged defect that was alone, with no free carriers, the shifts would be roughly 0.2 eV higher for each positive charge and lower for each negative one, which can be 100% of them, and that isn't added. The few drawn atoms leave the zero of the shifts with a hole unsure by about 0.04 eV, or 8% of a shift of 0.5 eV. In five defects' cells, a cutoff of 600 eV or four k-points moved r²SCAN's shifts by at most 0.01 eV, or 2% of their mean size. Between gases, such shifts were within about 5% of those of PySCF with all electrons, though each metal had only two or three gases. No larger cell was tried, and no second code has repeated a film. Against hydroxyls' measured O 1s shifts in eight crystalline hydroxides and oxyhydroxides, r²SCAN's were 14% (0.16 eV) off on average, mostly too small, which passes our bar of 25%. LAK's and HSE06's were 12% off. In amorphous InGaZnO₄, ZnGa₂O₄ and ZnAl₂O₄, seven separations of O 1s from a metal's line, less the same in that metal's own oxide, were 92% (0.23 eV) off in r²SCAN, which misses that bar, though the sources themselves scatter by 0.1 to 0.3 eV. The shifts of metal–metal bonds in GaSe and InSe had the right sign and were 33% too small, but are too few for a test. No shift at a vacancy or a hydride was checked. Sites with no such form, which can be most of them, give no value. Two sites that lead to one form count once, and a quantity is over those that have it in all its methods. The methods share their atoms, so they can agree on a difference that is only the sample's scatter."], "members": [{"member": "In:Ga:Zn = 0:1:0, cooled at 10 K/ps", "note": "Over 8 values, with a standard error of about 0.02.", "r²SCAN": 0.22}, {"member": "In:Ga:Zn = 0:5:1, cooled at 10 K/ps", "note": "Over 8 values, with a standard error of about 0.02.", "r²SCAN": 0.23}, {"member": "In:Ga:Zn = 0:2:1, cooled at 10 K/ps", "note": "Over 8 values, with a standard error of about 0.04. In 4, the form leaves a lasting rearrangement of the film.", "r²SCAN": 0.15}, {"member": "In:Ga:Zn = 0:1:1, cooled at 10 K/ps", "note": "Over 8 values, with a standard error of about 0.03. In 2, the form leaves a lasting rearrangement of the film.", "r²SCAN": 0.19}, {"member": "In:Ga:Zn = 0:1:2, cooled at 30 K/ps", "note": "Over 7 values, with a standard error of about 0.03. In 1, the form leaves a lasting rearrangement of the film.", "r²SCAN": 0.16}, {"member": "In:Ga:Zn = 0:1:5, cooled at 30 K/ps", "note": "Over 7 values, with a standard error of about 0.03. In 1, the form leaves a lasting rearrangement of the film.", "r²SCAN": 0.15}]}, {"quantity": "the mean over a film of the change from the perfect film in the mean initial-state shift of the O within 4 Å of the defect at charge 0, in eV", "methods_and_checks": ["Plane-wave PAW DFT in VASP 6.6.1, with the potentials In_d, Ga_d_GW, Zn, O and H, at 450 eV, in a periodic amorphous cell of about 72 metal atoms, made self-consistent at the one k-point (¼, ¼, ¼). Each run begins with a rough one in PBEsol, which in a charged cell gives a BRMIX warning, as it starts from neutral atoms. Every run is a single point at a structure that r²SCAN relaxed in our DFT code, in a cell that a learned potential had quenched. A defect's structure is a minimum from a search about one site. It needn't be the lowest there, nor its charge the stable one. The cell has one defect for about 100 O, and a uniform background cancels any charge. Its O are matched to the perfect film's by the least movement, which also names any vacant site, and a distance from the defect is from the nearest of that site and its H. r²SCAN and LAK are meta-GGAs, and HSE06 is a screened hybrid. A shift is a core electron's binding energy, as XPS sees it, less its element's mean in the perfect cell. An initial-state shift has no hole, and is that of the depth of r²SCAN's 1s level, for the metals too. A shift with the hole comes from the cost in total energy of taking an electron from one atom's O 1s, In 3d, Ga 2p or Zn 2p shell and out of the cell, while the valence electrons relax, without spin, and the atoms and the other core electrons are held. That cost less the 1s level's depth is set against its mean over eight O, or two atoms of that metal, drawn at random from the perfect cell, and the difference is added to the initial-state shift. A defect's cell is aligned with the perfect one on the levels of the half of the atoms that lie furthest from the defect. The atoms described are any hydroxyl's O, the nearest metal to any H on metal and, where electrons are trapped, the nearby metal or pair of metals whose spheres gain most s electrons in r²SCAN. Beside an H, those must also match the metals that hold the electrons in our DFT code. If that leaves no O or no metal, the most changed one is added, which is that within 4 Å whose 1s level the defect moves most, up or down. In, Ga and Zn count as bonded to O within 2.65, 2.35 and 2.5 Å, and to H within 2.45, 2.2 and 2.25, and H to O within 1.3. An initial-state shift can have the wrong sign beside a defect: in our first 450 or so defects, r²SCAN's hole added 0.4 to 1.0 eV at a hydroxyl, and took 0.3 to 1.0 eV from a metal with trapped electrons, 0.2 ± 0.1 from a hydride's metal and 0.1 ± 0.2 from an O beside a vacancy. Beside a charged defect that was alone, with no free carriers, the shifts would be roughly 0.2 eV higher for each positive charge and lower for each negative one, which can be 100% of them, and that isn't added. The few drawn atoms leave the zero of the shifts with a hole unsure by about 0.04 eV, or 8% of a shift of 0.5 eV. In five defects' cells, a cutoff of 600 eV or four k-points moved r²SCAN's shifts by at most 0.01 eV, or 2% of their mean size. Between gases, such shifts were within about 5% of those of PySCF with all electrons, though each metal had only two or three gases. No larger cell was tried, and no second code has repeated a film. Against hydroxyls' measured O 1s shifts in eight crystalline hydroxides and oxyhydroxides, r²SCAN's were 14% (0.16 eV) off on average, mostly too small, which passes our bar of 25%. LAK's and HSE06's were 12% off. In amorphous InGaZnO₄, ZnGa₂O₄ and ZnAl₂O₄, seven separations of O 1s from a metal's line, less the same in that metal's own oxide, were 92% (0.23 eV) off in r²SCAN, which misses that bar, though the sources themselves scatter by 0.1 to 0.3 eV. The shifts of metal–metal bonds in GaSe and InSe had the right sign and were 33% too small, but are too few for a test. No shift at a vacancy or a hydride was checked. Sites with no such form, which can be most of them, give no value. Two sites that lead to one form count once, and a quantity is over those that have it in all its methods. The methods share their atoms, so they can agree on a difference that is only the sample's scatter."], "members": [{"member": "In:Ga:Zn = 0:1:0, cooled at 10 K/ps", "note": "Over 8 values, with a standard error of about 0.01.", "r²SCAN": 0.02}, {"member": "In:Ga:Zn = 0:5:1, cooled at 10 K/ps", "note": "Over 8 values, with a standard error of about 0.02. In 1, the form leaves a lasting rearrangement of the film.", "r²SCAN": -0.03}, {"member": "In:Ga:Zn = 0:2:1, cooled at 10 K/ps", "note": "Over 8 values, with a standard error of about 0.04.", "r²SCAN": 0.03}, {"member": "In:Ga:Zn = 0:1:1, cooled at 10 K/ps", "note": "Over 8 values, with a standard error of about 0.03. In 3, the form leaves a lasting rearrangement of the film.", "r²SCAN": 0.02}, {"member": "In:Ga:Zn = 0:1:2, cooled at 30 K/ps", "note": "Over 7 values, with a standard error of about 0.04. In 3, the form leaves a lasting rearrangement of the film.", "r²SCAN": 0.01}, {"member": "In:Ga:Zn = 0:1:5, cooled at 30 K/ps", "note": "Over 8 values, with a standard error of about 0.04. In 5, the form leaves a lasting rearrangement of the film. In 1, the form lies over another that a wider search found at its site.", "r²SCAN": -0.04}]}, {"quantity": "the mean over a film of the change from the perfect film in the number of the cell's O other than a hydroxyl's with an initial-state shift of over +0.8 eV at charge +2", "methods_and_checks": ["Plane-wave PAW DFT in VASP 6.6.1, with the potentials In_d, Ga_d_GW, Zn, O and H, at 450 eV, in a periodic amorphous cell of about 72 metal atoms, made self-consistent at the one k-point (¼, ¼, ¼). Each run begins with a rough one in PBEsol, which in a charged cell gives a BRMIX warning, as it starts from neutral atoms. Every run is a single point at a structure that r²SCAN relaxed in our DFT code, in a cell that a learned potential had quenched. A defect's structure is a minimum from a search about one site. It needn't be the lowest there, nor its charge the stable one. The cell has one defect for about 100 O, and a uniform background cancels any charge. Its O are matched to the perfect film's by the least movement, which also names any vacant site, and a distance from the defect is from the nearest of that site and its H. r²SCAN and LAK are meta-GGAs, and HSE06 is a screened hybrid. A shift is a core electron's binding energy, as XPS sees it, less its element's mean in the perfect cell. An initial-state shift has no hole, and is that of the depth of r²SCAN's 1s level, for the metals too. A shift with the hole comes from the cost in total energy of taking an electron from one atom's O 1s, In 3d, Ga 2p or Zn 2p shell and out of the cell, while the valence electrons relax, without spin, and the atoms and the other core electrons are held. That cost less the 1s level's depth is set against its mean over eight O, or two atoms of that metal, drawn at random from the perfect cell, and the difference is added to the initial-state shift. A defect's cell is aligned with the perfect one on the levels of the half of the atoms that lie furthest from the defect. The atoms described are any hydroxyl's O, the nearest metal to any H on metal and, where electrons are trapped, the nearby metal or pair of metals whose spheres gain most s electrons in r²SCAN. Beside an H, those must also match the metals that hold the electrons in our DFT code. If that leaves no O or no metal, the most changed one is added, which is that within 4 Å whose 1s level the defect moves most, up or down. In, Ga and Zn count as bonded to O within 2.65, 2.35 and 2.5 Å, and to H within 2.45, 2.2 and 2.25, and H to O within 1.3. An initial-state shift can have the wrong sign beside a defect: in our first 450 or so defects, r²SCAN's hole added 0.4 to 1.0 eV at a hydroxyl, and took 0.3 to 1.0 eV from a metal with trapped electrons, 0.2 ± 0.1 from a hydride's metal and 0.1 ± 0.2 from an O beside a vacancy. Beside a charged defect that was alone, with no free carriers, the shifts would be roughly 0.2 eV higher for each positive charge and lower for each negative one, which can be 100% of them, and that isn't added. The few drawn atoms leave the zero of the shifts with a hole unsure by about 0.04 eV, or 8% of a shift of 0.5 eV. In five defects' cells, a cutoff of 600 eV or four k-points moved r²SCAN's shifts by at most 0.01 eV, or 2% of their mean size. Between gases, such shifts were within about 5% of those of PySCF with all electrons, though each metal had only two or three gases. No larger cell was tried, and no second code has repeated a film. Against hydroxyls' measured O 1s shifts in eight crystalline hydroxides and oxyhydroxides, r²SCAN's were 14% (0.16 eV) off on average, mostly too small, which passes our bar of 25%. LAK's and HSE06's were 12% off. In amorphous InGaZnO₄, ZnGa₂O₄ and ZnAl₂O₄, seven separations of O 1s from a metal's line, less the same in that metal's own oxide, were 92% (0.23 eV) off in r²SCAN, which misses that bar, though the sources themselves scatter by 0.1 to 0.3 eV. The shifts of metal–metal bonds in GaSe and InSe had the right sign and were 33% too small, but are too few for a test. No shift at a vacancy or a hydride was checked. Sites with no such form, which can be most of them, give no value. Two sites that lead to one form count once, and a quantity is over those that have it in all its methods. The methods share their atoms, so they can agree on a difference that is only the sample's scatter."], "members": [{"member": "In:Ga:Zn = 0:1:0, cooled at 10 K/ps", "note": "Over 8 values, with a standard error of about 0.45.", "r²SCAN": 1.75}, {"member": "In:Ga:Zn = 0:5:1, cooled at 10 K/ps", "note": "Over 8 values, with a standard error of about 0.62.", "r²SCAN": 2.25}, {"member": "In:Ga:Zn = 0:2:1, cooled at 10 K/ps", "note": "Over 8 values, with a standard error of about 0.86. In 4, the form leaves a lasting rearrangement of the film.", "r²SCAN": 1.88}, {"member": "In:Ga:Zn = 0:1:1, cooled at 10 K/ps", "note": "Over 8 values, with a standard error of about 0.45. In 2, the form leaves a lasting rearrangement of the film.", "r²SCAN": 1.25}, {"member": "In:Ga:Zn = 0:1:2, cooled at 30 K/ps", "note": "Over 7 values, with a standard error of about 0.67. In 1, the form leaves a lasting rearrangement of the film.", "r²SCAN": 1.14}, {"member": "In:Ga:Zn = 0:1:5, cooled at 30 K/ps", "note": "Over 7 values, with a standard error of about 0.40. In 1, the form leaves a lasting rearrangement of the film.", "r²SCAN": 1.14}]}, {"quantity": "the mean over a film of the change from the perfect film in the number of the cell's O with an initial-state shift of over +0.8 eV at charge 0", "methods_and_checks": ["Plane-wave PAW DFT in VASP 6.6.1, with the potentials In_d, Ga_d_GW, Zn, O and H, at 450 eV, in a periodic amorphous cell of about 72 metal atoms, made self-consistent at the one k-point (¼, ¼, ¼). Each run begins with a rough one in PBEsol, which in a charged cell gives a BRMIX warning, as it starts from neutral atoms. Every run is a single point at a structure that r²SCAN relaxed in our DFT code, in a cell that a learned potential had quenched. A defect's structure is a minimum from a search about one site. It needn't be the lowest there, nor its charge the stable one. The cell has one defect for about 100 O, and a uniform background cancels any charge. Its O are matched to the perfect film's by the least movement, which also names any vacant site, and a distance from the defect is from the nearest of that site and its H. r²SCAN and LAK are meta-GGAs, and HSE06 is a screened hybrid. A shift is a core electron's binding energy, as XPS sees it, less its element's mean in the perfect cell. An initial-state shift has no hole, and is that of the depth of r²SCAN's 1s level, for the metals too. A shift with the hole comes from the cost in total energy of taking an electron from one atom's O 1s, In 3d, Ga 2p or Zn 2p shell and out of the cell, while the valence electrons relax, without spin, and the atoms and the other core electrons are held. That cost less the 1s level's depth is set against its mean over eight O, or two atoms of that metal, drawn at random from the perfect cell, and the difference is added to the initial-state shift. A defect's cell is aligned with the perfect one on the levels of the half of the atoms that lie furthest from the defect. The atoms described are any hydroxyl's O, the nearest metal to any H on metal and, where electrons are trapped, the nearby metal or pair of metals whose spheres gain most s electrons in r²SCAN. Beside an H, those must also match the metals that hold the electrons in our DFT code. If that leaves no O or no metal, the most changed one is added, which is that within 4 Å whose 1s level the defect moves most, up or down. In, Ga and Zn count as bonded to O within 2.65, 2.35 and 2.5 Å, and to H within 2.45, 2.2 and 2.25, and H to O within 1.3. An initial-state shift can have the wrong sign beside a defect: in our first 450 or so defects, r²SCAN's hole added 0.4 to 1.0 eV at a hydroxyl, and took 0.3 to 1.0 eV from a metal with trapped electrons, 0.2 ± 0.1 from a hydride's metal and 0.1 ± 0.2 from an O beside a vacancy. Beside a charged defect that was alone, with no free carriers, the shifts would be roughly 0.2 eV higher for each positive charge and lower for each negative one, which can be 100% of them, and that isn't added. The few drawn atoms leave the zero of the shifts with a hole unsure by about 0.04 eV, or 8% of a shift of 0.5 eV. In five defects' cells, a cutoff of 600 eV or four k-points moved r²SCAN's shifts by at most 0.01 eV, or 2% of their mean size. Between gases, such shifts were within about 5% of those of PySCF with all electrons, though each metal had only two or three gases. No larger cell was tried, and no second code has repeated a film. Against hydroxyls' measured O 1s shifts in eight crystalline hydroxides and oxyhydroxides, r²SCAN's were 14% (0.16 eV) off on average, mostly too small, which passes our bar of 25%. LAK's and HSE06's were 12% off. In amorphous InGaZnO₄, ZnGa₂O₄ and ZnAl₂O₄, seven separations of O 1s from a metal's line, less the same in that metal's own oxide, were 92% (0.23 eV) off in r²SCAN, which misses that bar, though the sources themselves scatter by 0.1 to 0.3 eV. The shifts of metal–metal bonds in GaSe and InSe had the right sign and were 33% too small, but are too few for a test. No shift at a vacancy or a hydride was checked. Sites with no such form, which can be most of them, give no value. Two sites that lead to one form count once, and a quantity is over those that have it in all its methods. The methods share their atoms, so they can agree on a difference that is only the sample's scatter."], "members": [{"member": "In:Ga:Zn = 0:1:0, cooled at 10 K/ps", "note": "Over 8 values, with a standard error of about 0.26.", "r²SCAN": 0.38}, {"member": "In:Ga:Zn = 0:5:1, cooled at 10 K/ps", "note": "Over 8 values, with a standard error of about 0.37. In 1, the form leaves a lasting rearrangement of the film.", "r²SCAN": -0.25}, {"member": "In:Ga:Zn = 0:2:1, cooled at 10 K/ps", "note": "Over 8 values, with a standard error of about 0.60.", "r²SCAN": -0.62}, {"member": "In:Ga:Zn = 0:1:1, cooled at 10 K/ps", "note": "Over 8 values, with a standard error of about 0.46. In 3, the form leaves a lasting rearrangement of the film.", "r²SCAN": 0.62}, {"member": "In:Ga:Zn = 0:1:2, cooled at 30 K/ps", "note": "Over 7 values, with a standard error of about 0.48. In 3, the form leaves a lasting rearrangement of the film.", "r²SCAN": -0.57}, {"member": "In:Ga:Zn = 0:1:5, cooled at 30 K/ps", "note": "Over 8 values, with a standard error of about 0.52. In 5, the form leaves a lasting rearrangement of the film. In 1, the form lies over another that a wider search found at its site.", "r²SCAN": 0.12}]}, {"quantity": "the mean over a film of the Zn 2p shift of the nearest metal to an H on metal at charge 0, with the hole, in eV", "methods_and_checks": ["Plane-wave PAW DFT in VASP 6.6.1, with the potentials In_d, Ga_d_GW, Zn, O and H, at 450 eV, in a periodic amorphous cell of about 72 metal atoms, made self-consistent at the one k-point (¼, ¼, ¼). Each run begins with a rough one in PBEsol, which in a charged cell gives a BRMIX warning, as it starts from neutral atoms. Every run is a single point at a structure that r²SCAN relaxed in our DFT code, in a cell that a learned potential had quenched. A defect's structure is a minimum from a search about one site. It needn't be the lowest there, nor its charge the stable one. The cell has one defect for about 100 O, and a uniform background cancels any charge. Its O are matched to the perfect film's by the least movement, which also names any vacant site, and a distance from the defect is from the nearest of that site and its H. r²SCAN and LAK are meta-GGAs, and HSE06 is a screened hybrid. A shift is a core electron's binding energy, as XPS sees it, less its element's mean in the perfect cell. An initial-state shift has no hole, and is that of the depth of r²SCAN's 1s level, for the metals too. A shift with the hole comes from the cost in total energy of taking an electron from one atom's O 1s, In 3d, Ga 2p or Zn 2p shell and out of the cell, while the valence electrons relax, without spin, and the atoms and the other core electrons are held. That cost less the 1s level's depth is set against its mean over eight O, or two atoms of that metal, drawn at random from the perfect cell, and the difference is added to the initial-state shift. A defect's cell is aligned with the perfect one on the levels of the half of the atoms that lie furthest from the defect. The atoms described are any hydroxyl's O, the nearest metal to any H on metal and, where electrons are trapped, the nearby metal or pair of metals whose spheres gain most s electrons in r²SCAN. Beside an H, those must also match the metals that hold the electrons in our DFT code. If that leaves no O or no metal, the most changed one is added, which is that within 4 Å whose 1s level the defect moves most, up or down. In, Ga and Zn count as bonded to O within 2.65, 2.35 and 2.5 Å, and to H within 2.45, 2.2 and 2.25, and H to O within 1.3. An initial-state shift can have the wrong sign beside a defect: in our first 450 or so defects, r²SCAN's hole added 0.4 to 1.0 eV at a hydroxyl, and took 0.3 to 1.0 eV from a metal with trapped electrons, 0.2 ± 0.1 from a hydride's metal and 0.1 ± 0.2 from an O beside a vacancy. Beside a charged defect that was alone, with no free carriers, the shifts would be roughly 0.2 eV higher for each positive charge and lower for each negative one, which can be 100% of them, and that isn't added. The few drawn atoms leave the zero of the shifts with a hole unsure by about 0.04 eV, or 8% of a shift of 0.5 eV. In five defects' cells, a cutoff of 600 eV or four k-points moved r²SCAN's shifts by at most 0.01 eV, or 2% of their mean size. Between gases, such shifts were within about 5% of those of PySCF with all electrons, though each metal had only two or three gases. No larger cell was tried, and no second code has repeated a film. Against hydroxyls' measured O 1s shifts in eight crystalline hydroxides and oxyhydroxides, r²SCAN's were 14% (0.16 eV) off on average, mostly too small, which passes our bar of 25%. LAK's and HSE06's were 12% off. In amorphous InGaZnO₄, ZnGa₂O₄ and ZnAl₂O₄, seven separations of O 1s from a metal's line, less the same in that metal's own oxide, were 92% (0.23 eV) off in r²SCAN, which misses that bar, though the sources themselves scatter by 0.1 to 0.3 eV. The shifts of metal–metal bonds in GaSe and InSe had the right sign and were 33% too small, but are too few for a test. No shift at a vacancy or a hydride was checked. Sites with no such form, which can be most of them, give no value. Two sites that lead to one form count once, and a quantity is over those that have it in all its methods. The methods share their atoms, so they can agree on a difference that is only the sample's scatter."], "members": [{"member": "In:Ga:Zn = 0:1:1, cooled at 10 K/ps", "note": "Over 7 values, with a standard error of about 0.08. In 2, the form leaves a lasting rearrangement of the film.", "r²SCAN": 0.07, "LAK": 0.04, "HSE06": 0.05}, {"member": "In:Ga:Zn = 0:1:2, cooled at 30 K/ps", "note": "Over 7 values, with a standard error of about 0.15. In 3, the form leaves a lasting rearrangement of the film.", "r²SCAN": 0.18, "LAK": 0.15, "HSE06": 0.16}, {"member": "In:Ga:Zn = 0:1:5, cooled at 30 K/ps", "note": "Over 10 values, with a standard error of about 0.10. In 6, the form leaves a lasting rearrangement of the film. In 1, the form lies over another that a wider search found at its site.", "r²SCAN": 0.3, "LAK": 0.28, "HSE06": 0.29}], "agreement": {"margin": 0.22, "all methods": {"on_each_member's_sign": {"agree": 1, "disagree": 0, "too_close_to_tell": 2}, "on_each_pair's_order": {"agree": 1, "disagree": 0, "too_close_to_tell": 2}}, "LAK against r²SCAN": {"on_each_member's_sign": {"agree": 1, "disagree": 0, "too_close_to_tell": 2}, "on_each_pair's_order": {"agree": 1, "disagree": 0, "too_close_to_tell": 2}, "mean_difference": -0.0267, "mean_absolute_difference_as_percent_of_the_mean_size": null, "mean_absolute_difference_in_changes_between_members_as_percent_of_their_mean_size": null}, "HSE06 against r²SCAN": {"on_each_member's_sign": {"agree": 1, "disagree": 0, "too_close_to_tell": 2}, "on_each_pair's_order": {"agree": 1, "disagree": 0, "too_close_to_tell": 2}, "mean_difference": -0.0167, "mean_absolute_difference_as_percent_of_the_mean_size": null, "mean_absolute_difference_in_changes_between_members_as_percent_of_their_mean_size": null}}}]}